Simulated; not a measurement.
{"formula": "BaNiRu2O8", "space_group": "C2/m", "property": "orbital make-up of the electronic states", "method": {"name": "r²SCAN+U (U = 2.4 eV on Ni), with Löwdin's projections of the states", "program": "our DFT code", "known_error": "In our tests on eleven compounds of Cr to Ni, VASP's U, which acts on other orbitals than our DFT code's, gave the d states 1 to 9 points more of the valence edge, in one made the lowest empty state another band's, and moved the d states' centre up by up to 0.4 eV and the anion's p down by up to 0.6 in the five where those were compared, while another choice of orbitals often changes a share by 10 to 60% of itself."}, "notes": ["Our DFT code projects the states on free atoms' orbitals, made orthogonal by Löwdin's method, and our own script averages over energy, so counts and shares are approximate.", "A shell's centre is the mean energy of the middle 80% of its filled states, over all its element's atoms, and its marks are the means around their 10% and 90% points. Its count includes its share of the bonds, so a formally empty shell has one too.", "What a shell has below the lowest energy that is counted, as in the 2s bands of N, O and F, is left out, so its count can be short.", "Energies are from the valence-band top, and states are counted down to −12 eV, or −17 for Ba 5p. A shell may have gaps between its marks, so its centre is a mean and needn't be a level. Weight in a distant band can pull a mark far out, and the centre too.", "The U lowers the filled states of the shell that it acts on and raises the empty ones, so these figures depend on its size.", "The shares of the highest filled and the lowest empty state are means over any states that are degenerate with them. Those within 0.3 eV can differ, since a flatter band nearby can outweigh that state.", "The rest of the states lies in shells that aren't named, such as most elements' outer s, or in no orbital, as between the atoms. Most metals' empty p shells aren't projected on, so their neighbours' counts and shares take in part of that weight.", "The empty d shell of Ba is projected on for the shares, and not for the counts.", "The d shell of Ba is wide enough to take in part of the neighbours' states, so its weight in the filled states can be too high.", "These states are calculated without spin–orbit coupling, which would split Ba 5p.", "The remaining notes are on the crystal's structure and ground state.", "r²SCAN+U can choose the wrong magnetic order, or give one to a crystal that really has none."], "caution": "The crystal's structure or ground state is in some doubt; see the notes after the results.", "structure": {"cell": {"a": 8.417, "b": 5.719, "c": 7.724, "beta": 95.92}, "sites": [["Ba", "2a", 0, 0, 0], ["Ni", "2c", 0, 0, 0.5], ["Ru", "4i", 0.3833, 0, 0.7008], ["O", "4i", 0.2362, 0, 0.5238], ["O", "4i", 0.3117, 0, 0.9087], ["O", "8j", -0.0007, 0.2408, 0.3038]], "relaxed_in": "r²SCAN+U (U = 2.4 eV on Ni)", "starting_structure": "a calculated one from the Alexandria database"}, "values": {"filled_shells": {"Ba 5p": {"electrons_per_atom": 5.9, "centre_eV": -12.13, "lower_mark_eV": -12.2, "upper_mark_eV": -11.3}, "Ni 3d": {"electrons_per_atom": 8.2, "centre_eV": -3.62, "lower_mark_eV": -6.4, "upper_mark_eV": -2.0}, "Ru 4d": {"electrons_per_atom": 5.4, "centre_eV": -5.76, "lower_mark_eV": -7.2, "upper_mark_eV": -0.9}, "O 2p": {"electrons_per_atom": 4.8, "centre_eV": -4.16, "lower_mark_eV": -6.9, "upper_mark_eV": -1.8}}, "shares_within_0.3_eV_of_the_valence_band_top_percent": {"O 2p": 56, "Ru 4d": 37, "Ni 3d": 3, "Ba 5d": 1, "the rest": 3}, "shares_within_0.3_eV_of_the_conduction_band_bottom_percent": {"Ru 4d": 50, "O 2p": 44, "Ba 5d": 1, "the rest": 4}, "shares_of_the_highest_filled_state_percent": {"O 2p": 59, "Ru 4d": 37, "Ba 5d": 2, "the rest": 2}, "shares_of_the_lowest_empty_state_percent": {"Ru 4d": 53, "O 2p": 42, "Ba 5d": 2, "the rest": 4}}, "ground_state": {"method": "r²SCAN+U", "program": "our DFT code", "energy_above_hull_meV_per_atom": 88, "magnetic_order": "antiferromagnetic"}, "notes_on_the_results": {"notes": ["The highest energy at which Ba 5p holds most of the states is −11.99 eV, and the next band begins 4.15 eV above that.", "The remaining notes are on the crystal's structure and ground state.", "The crystal has moments on Ru, which has no U, and in our tests on such compounds the gap in r²SCAN+U was typically a third of HSE06's.", "The ground state leaves out spin–orbit coupling, which is strong on Ru, and can change or remove the moments, and with them the order and any gap."]}, "run_times": {"this_property": ["Our DFT code, r²SCAN+U single point with density of states, 2 runs (24 atoms, 108 k-points, 576-point k-mesh for the density of states, spin-polarised): 83 to 85 s each on 16 vCPUs (AMD EPYC).", "Of these, the runs added for the analysis of the shells (methods run: r²SCAN+U) used 23 vCPU-minutes.", "Of these, the runs added for the analysis of the band edges (methods run: r²SCAN+U) used 22 vCPU-minutes.", "A calculation may also rest on runs that weren't added for it."]}}